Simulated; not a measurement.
{"formula": "Mn2OF3", "space_group": "Cmcm", "property": "Bader charges", "method": {"name": "r²SCAN+U (U = 1.7 eV on Mn), with Bader's analysis of the density", "program": "our DFT code", "known_error": "In our tests on over 100 crystals, our DFT code's and VASP's mean charges of an element differed by 0.01 e in the median, and by about 0.3 e at most, in perchlorates, where our DFT code's match a calculation with all the electrons."}, "notes": ["Sites are numbered by element in the order of the structure's list, and are given only where an element's atoms differ by 0.05 e or more.", "A Bader charge is not an oxidation state: in a salt it's usually smaller, and in an alloy it also counts how the atoms share the space.", "Our own script averages the atoms' charges, and gives any maximum of the density on a bond between two like atoms of a non-metal or metalloid to those atoms.", "The remaining notes are on the crystal's structure and ground state.", "In our tests on five chlorides and bromides, the gap in r²SCAN with a U was up to 1.5 eV too narrow. We have tested no fluoride, whose gap may be several eV too narrow.", "r²SCAN+U can choose the wrong magnetic order, or give one to a crystal that really has none."], "structure": {"cell": {"a": 6.884, "b": 6.665, "c": 6.243}, "sites": [["Mn", "4a", 0, 0, 0], ["Mn", "4c", 0, 0.4626, 0.25], ["O", "4c", 0, 0.164, 0.25], ["F", "4c", 0, 0.7792, 0.25], ["F", "8e", 0.2937, 0, 0]], "relaxed_in": "r²SCAN+U (U = 1.7 eV on Mn)", "starting_structure": "a calculated one from the Alexandria database"}, "values": {"mean_charges_e": {"Mn": 1.8, "O": -1.19, "F": -0.8}, "charges_of_unlike_sites_e": {"Mn1": 1.9, "Mn2": 1.69}, "mean_basin_volumes_Å3": {"Mn": 8.9, "O": 14.1, "F": 13.2}}, "ground_state": {"method": "r²SCAN+U", "program": "our DFT code", "energy_above_hull_meV_per_atom": 33, "magnetic_order": "ferromagnetic"}, "run_times": {"this_property": ["Our DFT code, r²SCAN+U single point with Bader charges (12 atoms, 256 k-points, spin-polarised): 80 s on 4 vCPUs (Intel Xeon)."]}}